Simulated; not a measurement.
{"formula": "Na2NbF7", "space_group": "C2/c", "property": "Bader charges", "method": {"name": "r²SCAN, with Bader's analysis of the density", "program": "our DFT code", "known_error": "In our tests on over 100 crystals, our DFT code's and VASP's mean charges of an element differed by 0.01 e in the median, and by about 0.3 e at most, in perchlorates, where our DFT code's match a calculation with all the electrons."}, "notes": ["A Bader charge is not an oxidation state: in a salt it's usually smaller, and in an alloy it also counts how the atoms share the space.", "Our own script averages the atoms' charges, and gives any maximum of the density on a bond between two like atoms of a non-metal or metalloid to those atoms.", "The remaining notes are on the crystal's structure and ground state.", "The gap of a halide in r²SCAN is typically 25 to 35% too narrow, by our tests."], "structure": {"cell": {"a": 12.255, "b": 6.227, "c": 8.457, "beta": 126.19}, "sites": [["Na", "8f", 0.1863, 0.0806, 0.2866], ["Nb", "4e", 0, 0.6207, 0.25], ["F", "4e", 0, 0.9432, 0.25], ["F", "8f", 0.0801, 0.3182, 0.0229], ["F", "8f", 0.1215, 0.3751, 0.3833], ["F", "8f", 0.1633, 0.2974, 0.7721]], "relaxed_in": "r²SCAN", "starting_structure": "a calculated one from the Alexandria database"}, "values": {"mean_charges_e": {"Na": 0.92, "Nb": 3.16, "F": -0.72}, "mean_basin_volumes_Å3": {"Na": 8.7, "Nb": 8.3, "F": 14.5}}, "ground_state": {"method": "r²SCAN", "program": "our DFT code", "energy_above_hull_meV_per_atom": 4, "magnetic_order": "none"}, "notes_on_the_results": {"notes": ["The basins leave out 2% of the cell, where the density is under 0.001 electrons per bohr³."]}, "run_times": {"this_property": ["Our DFT code, r²SCAN single point with Bader charges (20 atoms, 144 k-points): 9 s on 16 vCPUs (Intel Xeon)."]}}